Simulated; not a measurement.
{"formula": "RbCoF4", "space_group": "P-1", "property": "refractive index and optical absorption", "method": {"name": "r²SCAN+U by independent particles, moved to HSE06's gap, without excitons, local fields, phonons or spin–orbit coupling", "program": "dft", "known_error": "We have no test on magnets, and in our tests on 54 other crystals with direct gaps over 1.2 eV, it missed the refractive index measured below the gap by 3% on average."}, "notes": ["In a magnet one shift for all transitions is crude, and those within an ion's own shell, which colour many such crystals, are missing.", "The onsets share the error of HSE06's gap. In our tests on 44 magnetic insulators of 3d metals, HSE06 missed the measured gap, mostly an edge of absorption, by 0.7 eV on average, and was usually too wide.", "The remaining notes are on the crystal's structure and ground state.", "In our tests on five chlorides and bromides, the gap in r²SCAN with a U was up to 1.5 eV too narrow. We have tested no fluoride, whose gap may be several eV too narrow.", "r²SCAN+U can choose the wrong magnetic order, or give one to a crystal that really has none."], "structure": {"cell": {"a": 4.96, "b": 6.375, "c": 7.119, "alpha": 67.41, "beta": 68.62, "gamma": 87.91}, "sites": [["Rb", "2i", 0.2237, 0.325, 0.3464], ["Co", "2i", 0.317, 0.1082, 0.8674], ["F", "2i", 0.0084, 0.0441, 0.153], ["F", "2i", 0.2249, 0.4011, 0.7366], ["F", "2i", 0.4277, 0.7947, 0.0219], ["F", "2i", 0.4114, 0.8824, 0.3865]], "relaxed_in": "r²SCAN+U (U = 2.3 eV on Co)", "starting_structure": "a calculated one from the Alexandria database"}, "values": {"refractive_index_at_long_wavelengths": 1.52, "electronic_permittivity": 2.3, "refractive_index_at_589_nm": 1.54, "refractive_index_at_589_nm_by_polarisation": {"at 42° from a": 1.49, "at 47° from b": 1.53, "at 49° from c": 1.59}, "birefringence_at_long_wavelengths": 0.089, "birefringence_at_589_nm": 0.102, "abbe_number": 32, "onset_of_direct_absorption_at_1_per_μm_eV": 4.15, "onset_above_band_gap_eV": 0.01, "onset_of_direct_absorption_at_10_per_μm_eV": 4.81, "direct_absorption_at_589_nm_per_μm": 0, "efficiency_of_an_ideal_solar_cell_0.5_μm_thick_by_direct_absorption_percent": 0.0}, "ground_state": {"method": "r²SCAN+U", "program": "dft", "energy_above_hull_meV_per_atom": 42, "magnetic_order": "antiferromagnetic"}, "notes_on_the_results": {"notes": ["Every transition is moved up by 1.60 eV, which makes the least direct gap 4.15 eV, as in HSE06. That is also its band gap, to within 0.02 eV.", "The transition across r²SCAN+U's least direct gap is forbidden or nearly so: its Kane energy 2|p|²/m is under 0.01 eV. No transition at that point up to 3.0 eV higher has a mean Kane energy of 1 eV.", "Some polarisation reaches 1 per μm at 4.15 eV, and each has done so by 4.38 eV. But they don't all reach it at once until 4.76 eV.", "Up to 11 eV, the mean ε₂, smoothed by 0.1 eV, has 7 peaks, of which the lowest in energy and the most prominent are 1.1 at 4.9 eV, 1.3 at 6.1 eV, 1.7 at 7.3 eV and 0.58 at 9.5 eV.", "The remaining notes are on the crystal's structure and ground state.", "The crystal lies 42 meV per atom above another structure of this formula, one built by analogy with a form of RbMnF₄, in space group Pbcm."]}, "run_times": {"this_property": ["HSE06 single point with band energies (24 atoms, 3×3×3 k-mesh, bands at 9 k-points, spin-polarised): 60 s on 16 vCPUs (AMD EPYC).", "r²SCAN+U single point with independent-particle optics (24 atoms, 120 k-points, 60-point k-mesh for the optics, 207 bands, k·p interpolation between the k-points, spin-polarised): 92 s on 16 vCPUs (AMD EPYC).", "r²SCAN+U single point with independent-particle optics (24 atoms, 120 k-points, 1 k-point for the optics, 60 empty bands, spin-polarised): 1.9 min on 16 vCPUs (Intel Xeon).", "Together these used 72 vCPU-minutes."]}}